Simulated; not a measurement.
{"subject": "Diffusion of one Cr adatom on Rh(110)", "series": ["Adatoms on Rh(110), in which the adatom changes", "Cr adatoms on metals' fcc (110) faces, in which the substrate's metal changes"], "substrate": "The cell has Rh₈₄ and one adatom, in 10.69 × 11.34 Å at 90°, and is 23.5 Å high. It was cut from the fcc crystal (a = 3.780 Å in PBEsol), with close-packed rows along x, and its lowest 36 atoms are held. The clean slab was relaxed in each semilocal method, also from one random shake, which found nothing lower by over 0.02 eV. No other reconstruction was tried, whatever the real face does.", "method": {"PBEsol": "Plane-wave PAW in the DFT code, with a cutoff of 420 eV (the middle of a smooth one), 3 × 3 k-points centred on Γ, Gaussian smearing of 0.15 eV extrapolated to zero, and a dipole correction. Spin is collinear, with a free moment. Each site and saddle is converged to 0.03 eV/Å on DFT's own forces, and each saddle's DFT curvature along its path is negative or nearly zero, unless a doubt says otherwise. Forces had an SCF tolerance of 1e-6 eV an atom, which is looser than the default. Each energy had the default, and the program's search for lower electronic states. In a magnetic slab that search keeps the order of the slab's moments.", "r²SCAN+rVV10": "Converged in the same way at its own lattice constant (+0.2%), with a cutoff of 510 eV. Its points began at PBEsol's, and it had no search of its own for other sites or paths.", "RPBE": "Converged in the same way at its own lattice constant (+1.9%), with a cutoff of 420 eV. Its points began at PBEsol's, and it had no search of its own for other sites or paths.", "search": "The learned potential PET-OMat-S v1.0.0, corrected to this case's 38 PBEsol points, proposed the structures. From 7 unlike places it found 1 site and traced 2 paths between sites, and 3 exchanges with one surface atom, of which DFT followed the lowest if it came within about 0.6 eV of the hops. Every energy here is DFT's, but which sites a saddle joins, and the stability of each point in other directions, rest on that corrected potential.", "left_out": "The energies have no zero-point or thermal part, and no spin–orbit coupling. The cell is neutral, and the surface has no defects but those named."}, "known_errors": ["Against 87 measured barriers on flat faces, mostly of metals, r²SCAN+rVV10's median error is 26% (0.08 eV), more often too high than too low, which misses our mark of 20%. Between cases that share an adatom or a substrate and differ by over 0.1 eV, it has the right order in 169 of 186 pairs, with a mean error of 47% of the mean difference. The measurements have errors too, and those of different laboratories sometimes differ severalfold. On the 67 that all three have, the median errors are 25% in r²SCAN+rVV10, 26% in PBEsol and 19% in RPBE.", "Against 26 measured adsorption energies of metal atoms, nearly all on metals, r²SCAN+rVV10's median error is 26% (0.53 eV; always guessing the measured median gives 15%), and it binds too strongly in 21. That misses our mark of 10%.", "A harder search from other starts, begun on another potential, was made for 24 random cases of this sort. It changed none of 31 barriers by over 0.03 eV, and 2 more had a value in only one of the searches. Rearranged structures are only met by chance, and it met one over 0.1 eV below the usual search's lowest in 1 of those cases. In one its lowest site was 1.6 eV (20%) higher.", "In 15 random cases on flat metals, two more layers with a finer k-mesh and more vacuum changed barriers by a mean of 0.01 eV (2% of their mean size) and at most 0.03 eV, and adsorption energies by a mean of 0.04 eV (1% or less of their mean size) and at most 0.14 eV. In 1 case the larger cell gave no barrier. In one more the two cells' lowest sites were unlike structures, 2.8 eV apart.", "In 11 random cases on flat metals, a wider cell changed barriers by a mean of 0.01 eV (3% of their mean size) and at most 0.07 eV, and adsorption energies by a mean of 0.04 eV (1% of their mean size) and at most 0.11 eV. In one more the two cells' lowest sites were unlike structures, 1.1 eV apart."], "meanings": "An adsorption energy is from the clean slab and the free atom, and is negative where the atom binds. A barrier for hopping is the highest saddle on the lowest route that was found from the adatom's lowest site to a copy of it, less that site's energy. A structure counts as rearranged, and not as a site, if an atom of the slab has left its place, or if the adatom lies over 2 Å below where it would touch the slab from above (by covalent radii). In an exchange the adatom takes a surface atom's place, and that atom becomes the adatom. Its barrier also counts from the lowest site.", "doubts": ["Some of these results are doubtful; see the notes after them."], "energies_eV": {"barrier for hopping, in the easiest direction": {"PBEsol": 0.194, "r²SCAN+rVV10": 0.258, "RPBE": 0.212}, "barrier for hopping, in any other direction": {"PBEsol": 1.251, "r²SCAN+rVV10": 1.163, "RPBE": 1.048}, "barrier for exchange with a surface atom": {"PBEsol": 0.529, "r²SCAN+rVV10": 0.574, "RPBE": 0.51}, "adsorption energy": {"PBEsol": -4.229, "r²SCAN+rVV10": -3.782, "RPBE": -3.268}}, "agreement_between_methods": ["The barrier for hopping spans 0.064 eV among these 3 methods, or 29% of their mean size.", "The adsorption energy spans 0.961 eV among these 3 methods, or 26% of their mean size.", "Of the easiest hop and exchange, the easiest hop is lower in PBEsol, r²SCAN+rVV10 and RPBE.", "They agree on the sign of each energy that more than one of them gives."], "rates_per_second": {"about": "At 25, 100, 250 and 400 °C, for crossing one copy of that saddle from the site that its barrier counts from, by transition-state theory with no tunnelling or recrossing. Every method takes PBEsol's prefactors, which treat the adatom alone, on a held slab, as a quantum harmonic oscillator. The prefactors haven't been checked against measurements, and an error of 0.1 eV in a barrier changes a rate 49-fold at 25 °C and 5.6-fold at 400 °C.", "hopping, in the easiest direction": {"prefactor": "1.2e12, 1.2e12, 1.2e12, 1.2e12 (from vibrations of 1.5, 4.2 and 6.0 THz at the site, and 4.6 and 6.7 THz across the saddle)", "PBEsol": "6.4e8, 2.9e9, 1.6e10, 4.3e10", "r²SCAN+rVV10": "5.3e7, 4.0e8, 4.0e9, 1.4e10", "RPBE": "3.2e8, 1.7e9, 1.1e10, 3.2e10", "fastest_over_slowest": "12, 7.3, 4.1, 3"}, "hopping, in any other direction": {"prefactor": "1.6e12, 1.6e12, 1.6e12, 1.6e12 (from vibrations of 1.5, 4.2 and 6.0 THz at the site, and 4.5 and 5.3 THz across the saddle)", "PBEsol": "1.1e-9, 2.0e-5, 1.4e0, 6.8e2", "r²SCAN+rVV10": "3.5e-8, 3.1e-4, 9.9e0, 3.1e3", "RPBE": "3.1e-6, 1.1e-2, 1.3e2, 2.3e4", "fastest_over_slowest": "2.7e3, 5.5e2, 90, 33"}, "exchange with a surface atom": {"prefactor": "1.2e12, 1.2e12, 1.2e12, 1.2e12 (assumed to be that for hopping in the easiest direction, so these rates may be tenfold off or more)", "PBEsol": "1.4e3, 8.7e4, 9.8e6, 1.3e8", "r²SCAN+rVV10": "2.4e2, 2.1e4, 3.6e6, 6.1e7", "RPBE": "2.9e3, 1.6e5, 1.5e7, 1.9e8", "fastest_over_slowest": "12, 7.3, 4.1, 3"}}, "routes_in_PBEsol": {"barrier for hopping, in the easiest direction": "The route runs along the close-packed rows. On the corrected potential the route has 1 move, of 2.7 Å, and advances by (2.7, 0.0) Å.", "barrier for hopping, in any other direction": "The route runs across the close-packed rows. On the corrected potential the route has 1 move, of 3.8 Å, and advances by (0.0, 3.8) Å.", "barrier for exchange with a surface atom": "On the corrected potential the Rh atom that is pushed out ends 4.2 Å from where the adatom was, across the close-packed rows."}, "sites_and_saddles_in_PBEsol": {"lowest site": {"place": "a hollow of the trough", "nearest_neighbours_A": "1 Rh at 2.41, 2 Rh at 2.49, 2 Rh at 2.61", "height_over_the_clean_slab's_outermost_atom_A": 1.16, "most_displaced_atom_of_the_slab": "Rh, by 0.06 Å", "adatom's_Bader_charge_e": 0.7, "adatom's_Hirshfeld_moment_muB": 3.05, "cell's_moment_muB": 1.98, "change_in_the_work_function_eV": -0.19, "atoms_around_the_adatom_A": "Cr 0.00 0.00 0.00; Rh -0.11 0.00 -2.41; Rh 1.23 1.86 -1.11; Rh 1.23 -1.86 -1.11; Rh -1.45 1.86 -1.12; Rh -1.45 -1.86 -1.12; Rh 2.58 0.00 -2.35; Rh -2.80 0.00 -2.35"}, "saddle of the hop in the easiest direction": {"energy_over_the_lowest_site_eV": 0.194, "place": "a long bridge, in the trough", "nearest_neighbours_A": "2 Rh at 2.25, 1 Rh at 2.53, 1 Rh at 2.56", "height_over_the_clean_slab's_outermost_atom_A": 0.99, "most_displaced_atom_of_the_slab": "Rh, by 0.17 Å", "adatom's_Bader_charge_e": 0.73, "adatom's_Hirshfeld_moment_muB": 2.58, "cell's_moment_muB": 1.53, "change_in_the_work_function_eV": -0.16, "adatom's_rough_share_of_the_motion_along_the_path": 0.93, "atoms_around_the_adatom_A": "Cr 0.00 0.00 0.00; Rh -0.03 -2.05 -0.94; Rh -0.03 2.05 -0.94; Rh 1.32 0.00 -2.16; Rh -1.38 0.00 -2.15; Rh 2.65 1.90 -0.96; Rh 2.65 -1.90 -0.96; Rh -2.72 1.91 -0.96; Rh -2.72 -1.91 -0.96; Rh -0.03 1.90 -3.57; Rh -0.03 -1.90 -3.57"}, "saddle of the hop in another direction": {"energy_over_the_lowest_site_eV": 1.251, "place": "a short bridge, on a row", "nearest_neighbours_A": "2 Rh at 2.23", "height_over_the_clean_slab's_outermost_atom_A": 1.73, "most_displaced_atom_of_the_slab": "Rh, by 0.13 Å", "adatom's_Bader_charge_e": 0.61, "adatom's_Hirshfeld_moment_muB": 3.23, "cell's_moment_muB": 2.12, "change_in_the_work_function_eV": -0.5, "adatom's_rough_share_of_the_motion_along_the_path": 0.99, "atoms_around_the_adatom_A": "Cr 0.00 0.00 0.00; Rh -1.46 0.00 -1.69; Rh 1.46 0.00 -1.69; Rh 0.00 -1.86 -2.90; Rh 0.00 1.86 -2.90; Rh 1.33 3.78 -1.72; Rh -1.33 3.78 -1.72; Rh -1.33 -3.78 -1.72; Rh 1.33 -3.78 -1.72; Rh -4.04 0.00 -1.73; Rh 4.04 0.00 -1.73; Rh -2.68 -1.90 -2.93; Rh -2.68 1.90 -2.93; Rh 2.68 1.90 -2.93; Rh 2.68 -1.90 -2.93"}, "saddle of the exchange": {"energy_over_the_lowest_site_eV": 0.529, "nearest_neighbours_A": "1 Rh at 2.16, 1 Rh at 2.36, 1 Rh at 2.37, 1 Rh at 2.55", "height_over_the_clean_slab's_outermost_atom_A": 0.59, "most_displaced_atom_of_the_slab": "Rh, by 1.09 Å, with its neighbours 1 Cr at 2.16, 2 Rh at 2.55 Å", "adatom's_Bader_charge_e": 0.77, "adatom's_Hirshfeld_moment_muB": 2.03, "cell's_moment_muB": 1.19, "change_in_the_work_function_eV": -0.02, "adatom's_rough_share_of_the_motion_along_the_path": 0.42, "atoms_around_the_adatom_A": "Cr 0.00 0.00 0.00; Rh 0.00 -2.16 0.05; Rh -1.37 0.59 -1.83; Rh 1.38 0.59 -1.83; Rh 0.00 2.48 -0.57; Rh -2.63 -1.30 -0.56; Rh 2.64 -1.30 -0.56; Rh 0.00 -1.29 -3.15; Rh -2.67 2.49 -0.57; Rh 2.68 2.49 -0.57; Rh -1.36 -3.18 -1.85; Rh 1.36 -3.18 -1.85; Rh 0.00 2.51 -3.17"}, "end of the exchange": {"nearest_neighbours_A": "1 Rh at 2.23, 1 Rh at 2.44, 1 Rh at 2.46, 1 Rh at 2.52, 1 Rh at 2.55, 2 Rh at 2.57", "height_over_the_clean_slab's_outermost_atom_A": -0.11, "most_displaced_atom_of_the_slab": "Rh, by 2.21 Å, with its neighbours 1 Cr at 2.23, 1 Rh at 2.53, 1 Rh at 2.61, 1 Rh at 2.65 Å", "place": "in the place of the atom that it pushed out", "adatom's_Bader_charge_e": 0.84, "adatom's_Hirshfeld_moment_muB": 0.0, "change_in_the_work_function_eV": -0.1, "atoms_around_the_adatom_A": "Cr 0.00 0.00 0.00; Rh -0.97 -1.51 1.33; Rh 1.28 -1.77 -1.09; Rh -0.04 0.12 -2.46; Rh -1.38 -1.77 -1.15; Rh 1.27 1.96 -1.05; Rh 2.56 0.08 0.12; Rh -1.36 1.93 -1.03; Rh -2.75 0.06 0.14; Rh 2.63 0.10 -2.46; Rh -0.05 -3.65 0.15; Rh -2.73 0.10 -2.47; Rh -0.05 3.89 0.12"}}, "clean_surface": {"work_function_eV": {"PBEsol": 4.78, "r²SCAN+rVV10": 4.71, "RPBE": 4.5}, "top_layer's_d_band_centre_from_the_Fermi_level_eV": {"PBEsol": {"Rh": -1.75}}, "largest_Hirshfeld_moment_of_an_atom_muB": {"PBEsol": 0.0, "r²SCAN+rVV10": 0.97, "RPBE": 0.0}}, "free_atom": {"moment_muB": {"PBEsol": 6.0, "r²SCAN+rVV10": 6.0, "RPBE": 6.0}}, "notes_on_the_results": {"doubts": ["The clean slab is magnetic in r²SCAN+rVV10 (up to 0.97 μB on an atom), but not in PBEsol and RPBE. That magnetism may be an error of the functional, which its values then carry."]}, "run_times": ["r²SCAN+rVV10 relaxation of a bulk metal in the DFT code (1 atoms): 9 s on 8 vCPUs (AMD EPYC).", "r²SCAN+rVV10 relaxation of a clean slab (84 atoms): 2,043 s on 16 vCPUs (AMD EPYC).", "PBEsol relaxation of a bulk metal in the DFT code (1 atoms): 8 s on 8 vCPUs (AMD EPYC).", "PBEsol relaxation of a clean slab, 2 runs (84 atoms): 88 to 456 s each on 16 vCPUs (AMD EPYC).", "search for sites and paths on the learned potential PET-OMat-S v1.0.0 (85 atoms): 86 s on 8 vCPUs (AMD EPYC).", "PBEsol single points that steer the search in the DFT code, 5 runs (85 atoms): 16 to 29 s each on one H100.", "search for sites and paths on the learned potential PET-OMat-S v1.0.0, corrected to the DFT points so far, 3 runs (85 atoms): 186 to 211 s each on 8 vCPUs (AMD EPYC, Intel Xeon).", "PBEsol points that settle a minimum, and its search for lower states, in the DFT code, 2 runs (85 atoms): 69 to 71 s each on one H100.", "PBEsol points that settle a saddle, and its search for lower states, in the DFT code, 3 runs (85 atoms): 44 to 162 s each on one H100.", "PBEsol single point of a clean slab, with the search for lower states, in the DFT code (84 atoms): 378 s on 16 vCPUs (AMD EPYC).", "PBEsol states of a free atom in the DFT code (1 atoms): 10 s on 8 vCPUs (AMD EPYC).", "PBEsol single points for the adatom's vibrations in the DFT code, 3 runs (85 atoms): 33 to 44 s each on one H100.", "r²SCAN+rVV10 single point of a clean slab, with the search for lower states, in the DFT code (84 atoms): 1,381 s on 16 vCPUs (AMD EPYC 9755).", "r²SCAN+rVV10 states of a free atom in the DFT code (1 atoms): 31 s on 8 vCPUs (AMD EPYC).", "r²SCAN+rVV10 points that settle a minimum, and its search for lower states, in the DFT code (85 atoms): 78 s on one H100.", "r²SCAN+rVV10 points that settle a saddle, and its search for lower states, in the DFT code, 3 runs (85 atoms): 76 to 147 s each on one H100.", "RPBE relaxation of a bulk metal in the DFT code (1 atoms): 8 s on 8 vCPUs (AMD EPYC).", "RPBE relaxation of a clean slab, 2 runs (84 atoms): 84 to 387 s each on 16 vCPUs (AMD EPYC).", "RPBE single point of a clean slab, with the search for lower states, in the DFT code (84 atoms): 395 s on 16 vCPUs (AMD EPYC).", "RPBE states of a free atom in the DFT code (1 atoms): 10 s on 8 vCPUs (AMD EPYC).", "RPBE points that settle a minimum, and its search for lower states, in the DFT code (85 atoms): 53 s on one H100.", "RPBE points that settle a saddle, and its search for lower states, in the DFT code, 3 runs (85 atoms): 52 to 111 s each on one H100."]}